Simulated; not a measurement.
{"material": "amorphous Al₅₈Ti₄₂ oxide", "nominal_atomic_percent": {"Al": 21.4, "O": 63.1, "Ti": 15.5}, "how_its_cells_were_made": "The learned potential PET-MAD-S 1.6 cooled 6 melts of about 102 atoms (starting temperature 3100 to 3500 K) at 68 to 77 K/ps, with its pressure corrected to DFT's, to 45% of their starting temperature, and then to 300 K in a few ps. VASP, in r²SCAN+rVV10 without spin, then relaxed each glass's atoms and volume at 0 K. Springs kept the hot anions from pairing. So fast a quench leaves more disorder than a real glass has, and the composition may really crystallise or unmix.", "cell": "Number 4 of 6. One cell's values scatter about the glass's.", "atoms_in_the_cell": {"Al": 22, "O": 65, "Ti": 16}, "structure": {"method": "A learned potential's quench, last relaxed in r²SCAN+rVV10 by our DFT code.", "cubic_cell_side_angstrom": 10.423, "positions_angstrom": {"Al": [[1.73, 1.57, 4.36], [0.14, 1.28, 1.29], [6.33, 8.66, 5.57], [5.59, 0.34, 1.43], [8.74, 4.07, 1.07], [3.63, 6.32, 2.75], [4.47, 8.82, 3.18], [5.21, 6.95, 10.37], [6.39, 9.42, 8.47], [9.46, 8.06, 5.08], [8.24, 4.42, 8.53], [4.6, 3.12, 2.75], [4.16, 6.2, 6.02], [8.14, 1.4, 10.06], [0.73, 9.96, 5.78], [4.07, 10.34, 6.01], [7.96, 7.19, 10.34], [1.29, 8.94, 2.77], [3.7, 2.87, 5.83], [10.15, 2.68, 6.74], [1.97, 6.79, 0.23], [1.78, 5.05, 4.37]], "O": [[3.15, 7.08, 7.13], [4.69, 9.09, 4.94], [8.34, 6.17, 3.07], [1.2, 10.24, 1.41], [10.03, 8.31, 3.38], [9.77, 3.77, 5.39], [6.66, 0.02, 5.68], [4.91, 5.98, 8.94], [7.26, 0.75, 1.02], [3.45, 1.25, 5.01], [2.28, 0.37, 9.6], [2.42, 4.37, 8.39], [9.94, 4.35, 8.06], [4.92, 10.1, 7.64], [8.49, 0.42, 3.35], [0.95, 2.13, 2.82], [6.23, 8.32, 9.84], [7.15, 8.41, 7.24], [9.1, 2.29, 1.49], [7.75, 6.14, 8.8], [2.27, 5.08, 2.62], [0.48, 9.84, 7.94], [3.39, 1.94, 7.5], [5.17, 3.14, 9.29], [5.71, 2.25, 6.78], [6.96, 0.67, 8.86], [1.39, 10.17, 4.12], [4.64, 0.78, 10.37], [8.54, 8.13, 1.39], [6.57, 6.32, 0.9], [1.52, 7.82, 9.27], [9.12, 8.33, 9.4], [4.82, 4.82, 2.38], [10.17, 4.49, 2.15], [2.85, 8.04, 3.0], [4.37, 4.5, 6.6], [7.33, 3.88, 2.12], [7.52, 2.4, 4.47], [3.23, 5.99, 4.6], [4.89, 3.3, 4.51], [3.24, 2.58, 1.73], [2.15, 3.42, 4.99], [3.88, 10.25, 2.1], [1.42, 5.09, 0.18], [3.65, 6.83, 0.8], [8.21, 3.25, 9.84], [0.68, 8.04, 6.0], [9.07, 5.8, 0.51], [2.48, 9.82, 6.68], [9.69, 0.53, 10.23], [7.66, 8.3, 4.41], [5.24, 7.1, 3.14], [0.89, 7.57, 1.4], [0.24, 5.92, 4.15], [0.69, 2.26, 8.21], [9.39, 9.76, 5.66], [7.23, 4.51, 7.07], [0.76, 1.37, 5.91], [1.04, 2.59, 0.27], [6.99, 4.98, 4.56], [8.82, 6.57, 5.97], [6.11, 9.37, 2.46], [5.76, 6.89, 6.0], [5.69, 1.79, 2.5], [8.62, 1.84, 6.86]], "Ti": [[4.25, 4.44, 8.46], [0.08, 9.31, 9.67], [0.92, 3.9, 9.2], [1.41, 3.72, 1.77], [6.45, 5.71, 2.69], [6.46, 3.47, 5.53], [3.01, 0.86, 0.88], [7.95, 9.14, 2.78], [9.0, 5.17, 4.67], [1.88, 0.89, 7.98], [8.2, 0.77, 5.44], [9.87, 6.57, 2.14], [7.56, 2.0, 2.57], [7.28, 6.5, 7.04], [5.26, 1.53, 8.39], [1.81, 8.14, 7.43]]}}, "density": {"method": "The volume that VASP's r²SCAN+rVV10 gave after the learned potential's quench.", "known_error": "It was 4% from the measured density (root mean square) in 45 oxide glasses and dense films.", "g_per_cm3": 3.52}, "thermal_conductivity": {"method": "Calculated by the harmonic theory of Allen and Feldman, in r²SCAN+rVV10 without spin, by our plane-wave PAW DFT code. That relaxed the cell's atoms again at its volume, to 0.003 eV/Å, and found its force constants by perturbation theory, at 500 eV and Γ. They were interpolated to 4×4×4 wavevectors, with the long-ranged forces of the Born charges. A mode's diffusivity sums its couplings to the others by the heat flux, and we gave that sum's delta function a Gaussian's standard deviation of 1.4 meV, which is four spacings of the lower half of the modes. The modes have Bose–Einstein statistics, and the structure is frozen at every temperature. Anharmonicity, the long free paths of sound waves, any electrons' heat and a film's interfaces are left out.", "known_error": "It usually reads low, and it failed its check on films. For about 55 bulk oxide glasses at room temperature, it gave a median 0.8 of the measured value, and 0.65 to 1.1 for eight in ten. About a quarter of those were measured as diffusivities, which we multiplied by our own heat capacities. For 19 oxide and nitride films the median was 0.8 too, but that range was 0.5 to 1.6, and it predicted the changes between one laboratory's films no better than assuming none. In–Zn and In–Ga–Zn oxides read 0.45 to 0.75, and no oxide of Hf or Zr could be checked. Other temperatures are nearly unchecked, and the cold values can be much lower still, as Si₃N₄'s was at 100 K.", "at_300_k_w_per_m_k": 1.39, "along_x_y_and_z_at_300_k_w_per_m_k": [1.4, 1.44, 1.34], "by_temperature_w_per_m_k": {"100 K": 0.563, "150 K": 0.867, "200 K": 1.1, "250 K": 1.27, "300 K": 1.39, "400 K": 1.55, "500 K": 1.64, "600 K": 1.7}}, "dielectric_response": {"method": "Perturbation theory in r²SCAN+rVV10 by our DFT code, on a shifted 2×2×2 mesh, with the ions' part from the harmonic modes at Γ. One soft mode can dominate that part in a cell.", "known_error": "These weren't themselves checked against measurements. In 356 oxide cells both constants were a median 2% above those of a method in VASP, whose static constant erred by about 25% against measured oxides. That one was 1.6 to 1.8 times too high for five of nine films with much La or Zr, and only 0.4 to 0.6 of the four highest measured constants, those of Nb₂O₅, SrTa₂O₆, LaLuO₃ and a bismuth borate.", "electronic_dielectric_constant": 3.94, "static_dielectric_constant": 16.6, "mean_born_charges_e": {"Al": 3.11, "O": -2.17, "Ti": 4.55}}, "run_times": ["r²SCAN+rVV10 relaxation, perturbation theory with a field and Allen–Feldman sums in our DFT code (103 atoms): 383 s on 16 vCPUs (AMD EPYC)."]}